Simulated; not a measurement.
{"formula": "BaTiO3", "space_group": "P4mm", "property": "point defect", "of": {"defect": "S on O's site", "site": ["O", "1b", 0.5, 0.5, 0.0391]}, "method": {"name": "r²SCAN supercell at one k-point, searched from several starting structures in PBEsol, relaxed in VASP, given its energies by single points in our DFT code, corrected for its size, and set against HSE06's band edges, with VASP's changes of energy in a larger supercell of 130 atoms", "program": "VASP 6.6.1 for the supercells' structures, with our DFT code for their energies, our DFT code for the band edges and the permittivity, and pydefect 0.10.1 for the correction", "known_error": "This sort of defect wasn't checked systematically, but donors' levels deeper than 0.1 eV were 0.4 eV from measured ones on average, and anion vacancies' 0.6 eV; formation energies were 0.5 eV off for Schottky and Frenkel pairs, nearly all in halides, and a like calculation of neutral oxygen vacancies was 0.8 eV off; those tests had no larger supercell. All those tests but the oxygen vacancies' had VASP's energies for the supercells, and not our DFT code's. The cells weren't relaxed again in our DFT code, which would usually change the energies only slightly. A capture's relaxation and emission peak are more sensitive to that."}, "notes": ["The remaining notes are on the crystal's structure and ground state.", "The gap in r²SCAN is typically 20 to 30% too narrow, by our tests."], "caution": "Some of these results are doubtful; see the notes after them.", "values": {"host_band_gap_eV": 3.31, "stable_charges": [3, 2, 0], "transition_levels": [{"charges": "+3/+2", "above_valence_band_eV": 0.7, "below_conduction_band_eV": 2.61}, {"charges": "+2/0", "above_valence_band_eV": 1.34, "below_conduction_band_eV": 1.97}], "formation_energy_with_fermi_level_at_valence_band_top_eV": {"+3": -1.12, "+2": -0.42, "+1": 1.28, "0": 2.26}, "formation_energy_with_fermi_level_in_mid_gap_eV": 2.26, "growth_for_these_energies": {"favours_the_defect": "most", "chemical_potentials_from_elements_at_0_K_eV": {"S": -0.42, "O": -2.46}, "in_equilibrium_with": ["solid BaS from the Materials Project", "solid Ba₄Ti₁₃O₃₀ from the Materials Project"]}, "unpaired_electrons": {"+3": 1, "+2": 0, "0": 0}}, "structure": {"cell": {"a": 3.972, "c": 4.113}, "sites": [["Ba", "1a", 0, 0, 0], ["Ti", "1b", 0.5, 0.5, 0.4819], ["O", "1b", 0.5, 0.5, 0.0391], ["O", "2c", 0.5, 0, 0.5222]], "relaxed_in": "r²SCAN", "starting_structure": "a measured one from the Crystallography Open Database"}, "ground_state": {"method": "r²SCAN", "program": "our DFT code", "energy_above_hull_meV_per_atom": 0, "magnetic_order": "none"}, "notes_on_the_results": {"notes": ["By its imaginary polar vibration the perfect crystal would distort at 0 K, and these numbers are for the undistorted form.", "Charges from +4 to −2 were calculated, in a supercell of 60 atoms whose images lie 9.8 Å apart. There, at one mean-value k-point, away from Γ, VASP relaxed 52 defect structures with PBEsol, and then, with r²SCAN, the best at each charge that the defect held. A relaxation stops, often at its first step in the second functional, once it is predicted to gain under 4 meV more in the first or 8 meV in the second, and that gain is counted. One that runs out of steps may have up to 50 meV left. The size correction (after Kumagai and Oba) uses a static permittivity taken as 21 to over 200 by axis. In our DFT code's perturbation theory with r²SCAN a polar vibration is imaginary, at 129i cm⁻¹, so the crystal has no static permittivity of its own, and that vibration is taken as real and very soft. Each of two sites of O had its own search through the charges. The numbers here are for the site O1, on which the defect costs least in r²SCAN, to within 0.1 eV, in mid-gap.", "Aligned by the mean electrostatic potential, HSE06's valence-band top lies 0.71 eV below r²SCAN's, and its conduction-band bottom 0.42 eV above r²SCAN's, whose gap is 2.18 eV with the supercell's settings. Unless it is said below, a deep level stays put while those edges move, so its depth changes by that edge's shift.", "The formation energies and levels are from single points in our DFT code with r²SCAN, at the same k-point, on the structures that VASP relaxed: the perfect cell's and the defect's at charges of +4, +3, +2, +1 and 0. The elements' energies are our DFT code's too, as the chemical potentials are. The structures, the spins, the orbitals that decide which states count, the changes in the larger supercell and the relaxation that follows a capture are VASP's. So are r²SCAN's own gap and band edges above, and the energy by which the perfect crystal traps a carrier, which therefore compares only roughly with the energies here. Any other structure's energy is VASP's, plus the two codes' difference at the nearest of those charges.", "With r²SCAN, VASP also relaxed the states that are stable or nearly so in a larger supercell, of 130 atoms whose images lie 12.6 Å apart, and corrected them likewise. That changed their energies by −0.14 eV at +3, −0.12 eV at +2, 0.00 eV at +1 and +0.01 eV at 0. The results include those changes, while the structures, the relaxation that follows a capture and any other state's energy are the first cell's. Counting from the valence-band top, the first cell alone gave (+3/+2) at 0.67 eV; (+2/0) at 1.28 eV.", "The level (+2/0) takes more than one electron at once (negative U), and there the charge +1 lies 0.37 eV higher.", "At a charge of 0, it has 2 Ti at 2.29 to 2.33 Å and 4 Ba at 2.90 Å, where O had 2 Ti at 1.82 to 2.29 Å and 4 Ba at 2.81 Å. At a charge of +2, it has 1 O at 1.70 Å, where O had 1 Ti at 1.82 Å (of which 1 Ti is now 2.29 Å away), and one O atom has moved 0.9 Å towards the defect's site. At a charge of +3, with one unpaired electron and 53% of the atoms' spin on one S and one O, it has 1 O at 1.61 Å, where O had 1 Ti at 1.82 Å (of which 1 Ti is now 2.32 Å away), and one O atom has moved 1.0 Å towards the defect's site.", "No figures are given for its capture of a hole at a charge of +1, since its two charges' structures may be different orientations of the defect.", "The levels on the other site are only for information, and are from r²SCAN's energies in the first supercell, counted from HSE06's valence-band top. On O2 it costs 0.23 eV more in mid-gap, and has (+4/+2) at 1.20 eV; (+2/0) at 1.37 eV.", "With the Fermi level at the valence-band top, the formation energy is 0.11 eV at a charge of +4. By these runs that charge is never stable, and in a larger cell the defect may not keep it.", "O₂ is taken as no richer than at 1000 K and 1 bar, and all else is at 0 K. With the Fermi level less than 0.37 eV above the valence-band top its energy is below zero, so it would form until it had pushed the Fermi level back.", "The level (+3/+2) lies inside r²SCAN's own valence band, and would leave the gap if it moved with that edge to HSE06's. An electron that might trap itself beside it wasn't sought. Only the nearest neighbours are listed, so longer bonds may be left out. An element's sites are numbered in the order in which the structure lists them. In such a compound of Ti, HSE06's gap may be too wide as well as too narrow, and the levels' depths err with it. The edges' error also passes into the formation energies of charged states, and of those with a shallow or localised carrier.", "Another form of this crystal is 2 meV per atom lower, so this one may be unstable to a distortion that this supercell can't hold.", "This defect has no settled list of stable charges in HSE06 or DD-RSH-CAM, so the functionals aren't compared on those, or on whether it has donor or acceptor levels. The one level that can be compared is (+2/0): r²SCAN, HSE06 and DD-RSH-CAM put it 40%, 40% and 44% of the way up their gaps, and differ by 4% of the gap. These results aren't independent: each hybrid starts from r²SCAN's structures and spins and tries no other charge, and r²SCAN takes HSE06's band edges. The programs differ too, since r²SCAN's energies are our DFT code's and a hybrid's are VASP's, which can account for part of any disagreement. In r²SCAN, the two programs put this defect's levels up to 0.09 eV apart, or 2.6% of the gap."]}, "run_times": {"this_property": ["Our DFT code, r²SCAN single point, 7 runs: from 5 s (5 atoms, 128 k-points) to 59 s (60 atoms, 1 k-point, spin-polarised, charged cell) on 4 vCPUs, summing to 2.1 min.", "Our DFT code, HSE06 single point (5 atoms, 128 k-points): 11 s on 16 vCPUs (AMD EPYC).", "Our DFT code, r²SCAN single point with band energies (5 atoms, 250 k-points, bands at 4 k-points): 5 s on 4 vCPUs (AMD EPYC).", "Our DFT code, r²SCAN DFPT Γ-point phonons, permittivity and Born charges with their ground state (5 atoms, 250 k-points, further k-points of its own for the field's response): 31 s on 4 vCPUs (Intel Xeon).", "pydefect, finite-size charge corrections, 61 runs: 2 to 6 s each on 4 vCPUs, summing to 3.0 min.", "Its runs, timed or not, include those on the perfect crystal, and any on an element, but not those behind its hull of competing phases."]}}